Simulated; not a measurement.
{"series": "Cu adatoms on monolayer WS₂, under strain", "what_changes": "the biaxial strain", "about": "These values are gathered from the members' own records, and the series may have further members that aren't given here. A pair of members is compared in the methods that have both. The methods disagree on it if two put it in opposite orders, each by more than any stated margin, and it's otherwise too close to tell if one is within that margin. Signs are counted likewise. A percentage is null where the mean size is within the margin. Agreement between methods doesn't show that they're right.", "quantities": [{"quantity": "barrier for hopping, in the easiest direction, in eV", "methods_and_checks": ["Plane-wave PAW in the DFT code. Sites and paths were searched on a learned potential that was corrected to each member's first method, and were converged in every semilocal one, while any hybrid's values are single points. A barrier for hopping is the highest saddle on the lowest route that was found from the adatom's lowest site to a copy of it, less that site's energy. On flat faces, mostly of metals, r²SCAN+rVV10's barriers have a median error of 26% against 87 measurements, which misses our mark of 20%. Only 9 of them weren't on metals."], "members": [{"member": "no strain", "r²SCAN+rVV10": 0.253, "rev-vdW-DF2": 0.16, "PBEsol": 0.286, "HSE06": 0.108}, {"member": "1.5% of biaxial tension", "r²SCAN+rVV10": 0.263, "rev-vdW-DF2": 0.17, "PBEsol": 0.294, "HSE06": 0.133}, {"member": "3% of biaxial tension", "r²SCAN+rVV10": 0.287, "rev-vdW-DF2": 0.178, "PBEsol": 0.298, "HSE06": 0.225}], "agreement": {"margin": 0.02, "all methods": {"on_each_member's_sign": {"agree": 3, "disagree": 0}, "on_each_pair's_order": {"agree": 0, "disagree": 0, "too_close_to_tell": 3}}, "rev-vdW-DF2 against r²SCAN+rVV10": {"on_each_member's_sign": {"agree": 3, "disagree": 0}, "on_each_pair's_order": {"agree": 0, "disagree": 0, "too_close_to_tell": 3}, "mean_difference": -0.0983, "mean_absolute_difference_as_percent_of_the_mean_size": 36.7, "mean_absolute_difference_in_changes_between_members_as_percent_of_their_mean_size": 47.1}, "PBEsol against r²SCAN+rVV10": {"on_each_member's_sign": {"agree": 3, "disagree": 0}, "on_each_pair's_order": {"agree": 0, "disagree": 0, "too_close_to_tell": 3}, "mean_difference": 0.025, "mean_absolute_difference_as_percent_of_the_mean_size": 9.3, "mean_absolute_difference_in_changes_between_members_as_percent_of_their_mean_size": 64.7}, "HSE06 against r²SCAN+rVV10": {"on_each_member's_sign": {"agree": 3, "disagree": 0}, "on_each_pair's_order": {"agree": 2, "disagree": 0, "too_close_to_tell": 1}, "mean_difference": -0.112, "mean_absolute_difference_as_percent_of_the_mean_size": 42.0, "mean_absolute_difference_in_changes_between_members_as_percent_of_their_mean_size": 244.1}}}, {"quantity": "adsorption energy, in eV", "methods_and_checks": ["Plane-wave PAW in the DFT code. Sites and paths were searched on a learned potential that was corrected to each member's first method, and were converged in every semilocal one, while any hybrid's values are single points. An adsorption energy is from the clean slab and the free atom, and is negative where the atom binds. Against 26 measured adsorption energies of metal atoms, nearly all on metals, r²SCAN+rVV10's median error is 26% (0.53 eV; always guessing the measured median gives 15%), and it binds too strongly in 21. That misses our mark of 10%."], "members": [{"member": "no strain", "r²SCAN+rVV10": -1.448, "rev-vdW-DF2": -1.121, "PBEsol": -1.517, "HSE06+D3(BJ)": -1.093}, {"member": "1.5% of biaxial tension", "r²SCAN+rVV10": -1.481, "rev-vdW-DF2": -1.147, "PBEsol": -1.544, "HSE06+D3(BJ)": -1.127}, {"member": "3% of biaxial tension", "r²SCAN+rVV10": -1.535, "rev-vdW-DF2": -1.177, "PBEsol": -1.577, "HSE06+D3(BJ)": -1.25}], "agreement": {"margin": 0.02, "all methods": {"on_each_member's_sign": {"agree": 3, "disagree": 0}, "on_each_pair's_order": {"agree": 3, "disagree": 0}}, "rev-vdW-DF2 against r²SCAN+rVV10": {"on_each_member's_sign": {"agree": 3, "disagree": 0}, "on_each_pair's_order": {"agree": 3, "disagree": 0}, "mean_difference": 0.34, "mean_absolute_difference_as_percent_of_the_mean_size": 22.8, "mean_absolute_difference_in_changes_between_members_as_percent_of_their_mean_size": 35.6}, "PBEsol against r²SCAN+rVV10": {"on_each_member's_sign": {"agree": 3, "disagree": 0}, "on_each_pair's_order": {"agree": 3, "disagree": 0}, "mean_difference": -0.058, "mean_absolute_difference_as_percent_of_the_mean_size": 3.9, "mean_absolute_difference_in_changes_between_members_as_percent_of_their_mean_size": 31.0}, "HSE06+D3(BJ) against r²SCAN+rVV10": {"on_each_member's_sign": {"agree": 3, "disagree": 0}, "on_each_pair's_order": {"agree": 3, "disagree": 0}, "mean_difference": 0.331, "mean_absolute_difference_as_percent_of_the_mean_size": 22.3, "mean_absolute_difference_in_changes_between_members_as_percent_of_their_mean_size": 80.5}}}]}